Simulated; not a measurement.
{"formula": "CaBi2Te4", "space_group": "R-3m", "property": "electric field gradients and quadrupole couplings", "method": {"name": "r²SCAN+rVV10", "program": "dft", "known_error": "In our tests on 74 crystals, 83 quadrupole couplings of various elements lay typically 10% from the measured ones, and within 25% four times in five, though small ones can be far off."}, "notes": ["The gradients are for atoms at rest. Vzz is the tensor's principal value of largest size. A coupling is the size of eQVzz/h, for the isotope's tabulated quadrupole moment Q (Stone, IAEA, INDC(NDS)-0833, 2021, and for Bi arXiv:2503.19488). A site's number counts its element's sites in the structure's order. The gradients are calculated with harder PAW data than usual, which can change the gradients at elements other than Bi by about a tenth.", "Spin–orbit coupling is left out, which can move the gradients at and beside Bi and Te. In our tests it moved some heavy elements' by next to nothing, and Bi's in Bi₂Se₃ by over half.", "The remaining notes are on the crystal's structure and ground state.", "Without spin–orbit coupling, the gap in r²SCAN+rVV10 of a compound of Pb, Bi or Po can be far wider than the real one, as it is in PbTe and Bi₂Te₃.", "With spin–orbit coupling a gap in r²SCAN+rVV10 is usually too narrow, so it needn't be nearer the real one than the gap without."], "structure": {"cell": {"a": 4.423, "c": 42.693}, "sites": [["Ca", "3a", 0, 0, 0], ["Bi", "6c", 0, 0, 0.4251], ["Te", "6c", 0, 0, 0.1311], ["Te", "6c", 0, 0, 0.2898]], "relaxed_in": "r²SCAN+rVV10", "starting_structure": "a calculated one, made by putting other elements into a structure from the Materials Project or the Crystallography Open Database and relaxing it with the learned potential PET-OMat"}, "values": {"sites": {"Ca": {"Vzz_1e21_V_per_m2": -0.31, "asymmetry": 0.0, "isotope": "43Ca", "quadrupole_coupling_size_MHz": 0.31, "highest_NQR_line_MHz": 0.066}, "Bi": {"Vzz_1e21_V_per_m2": 3.83, "asymmetry": 0.0, "Vzz_axis": "along c", "isotope": "209Bi", "quadrupole_coupling_size_MHz": 39.0, "highest_NQR_line_MHz": 6.51}, "Te1": {"Vzz_1e21_V_per_m2": -7.98, "asymmetry": 0.0}, "Te2": {"Vzz_1e21_V_per_m2": 8.18, "asymmetry": 0.0}}}, "ground_state": {"method": "r²SCAN+rVV10", "program": "dft", "energy_above_hull_meV_per_atom": 23, "magnetic_order": "none"}, "notes_on_the_results": {"notes": ["By Löwdin's projections, Bi's p orbital along the axis of Vzz holds 0.84 electrons, and the two across it 0.86 each on average. These counts move charge from anions to cations, so they compare only between sites with like neighbours, and to about 0.03 electron. In our tests an imbalance of under 0.2 electron followed the gradient poorly."]}, "run_times": {"this_property": ["r²SCAN+rVV10 single point with electric field gradients (7 atoms, 169 k-points, 800 eV cutoff): 36 s on 4 vCPUs (AMD EPYC).", "r²SCAN+rVV10 single point (7 atoms, 169 k-points): 18 s on 4 vCPUs (AMD EPYC).", "Together these used 3.6 vCPU-minutes."]}}